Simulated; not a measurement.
{"formula": "C13H20O5", "space_group": "P2_1", "property": "effective masses", "method": {"name": "r²SCAN+rVV10 without spin–orbit coupling or phonons, as the bare bands' conductivity masses, averaged over each edge's carriers at 300 K", "program": "The DFT code and BoltzTraP2 26.3.1"}, "notes": ["A carrier's mass is the harmonic mean over directions.", "The distance to the next band is the least at one k-point, among the states within 0.1 eV of the edge.", "A density-of-states mass gives the effective density of states at 300 K, and can lie under the conductivity mass where a band isn't parabolic.", "Values are capped at 50 mₑ. A heavier mass is only rough, and the interpolation's noise can make it far too light.", "Coordinates of k are in the reciprocal axes of the conventional cell.", "The remaining notes are on the crystal's structure and ground state.", "In a crystal of molecules, the gap in r²SCAN+rVV10 was typically 35 to 45% narrower than by G₀W₀ in our tests."], "structure": {"cell": {"a": 9.088, "b": 7.203, "c": 9.281, "beta": 97.05}, "sites": [["C", "2a", 0.0242, 0.0105, 0.3168], ["C", "2a", 0.0269, 0.8364, 0.072], ["C", "2a", 0.1125, 0.9373, 0.1982], ["C", "2a", 0.1394, 0.5, 0.7354], ["C", "2a", 0.129, 0.1509, 0.6839], ["C", "2a", 0.1835, 0.3045, 0.7886], ["C", "2a", 0.2535, 0.446, 0.2576], ["C", "2a", 0.3406, 0.6797, 0.6806], ["C", "2a", 0.3502, 0.2809, 0.8348], ["C", "2a", 0.3727, 0.3107, 0.3133], ["C", "2a", 0.389, 0.7943, 0.5578], ["C", "2a", 0.441, 0.454, 0.8823], ["C", "2a", 0.4736, 0.5727, 0.7548], ["H", "2a", 0.0087, 0.1498, 0.658], ["H", "2a", 0.0477, 0.932, 0.4178], ["H", "2a", 0.0528, 0.1553, 0.3413], ["H", "2a", 0.1617, 0.5917, 0.8292], ["H", "2a", 0.163, 0.0166, 0.7312], ["H", "2a", 0.1683, 0.0496, 0.1475], ["H", "2a", 0.1777, 0.17, 0.5831], ["H", "2a", 0.1594, 0.375, 0.1975], ["H", "2a", 0.2007, 0.8423, 0.2422], ["H", "2a", 0.2172, 0.5193, 0.3498], ["H", "2a", 0.3032, 0.7745, 0.7616], ["H", "2a", 0.2987, 0.8831, 0.5094], ["H", "2a", 0.2981, 0.545, 0.1851], ["H", "2a", 0.3353, 0.2122, 0.3929], ["H", "2a", 0.3603, 0.1806, 0.9236], ["H", "2a", 0.3874, 0.5375, 0.9597], ["H", "2a", 0.3984, 0.2149, 0.7452], ["H", "2a", 0.425, 0.7027, 0.4744], ["H", "2a", 0.4525, 0.909, 0.0603], ["H", "2a", 0.4837, 0.983, 0.327], ["O", "2a", 0.1129, 0.2804, 0.9222], ["O", "2a", 0.0818, 0.8048, 0.9616], ["O", "2a", 0.2225, 0.5618, 0.6239], ["O", "2a", 0.4154, 0.2075, 0.1961], ["O", "2a", 0.4933, 0.4133, 0.3844]], "relaxed_in": "r²SCAN+rVV10", "starting_structure": "a measured one from the Crystallography Open Database"}, "values": {"electron_mass_mₑ": 29, "electron_masses_by_direction_mₑ": {"along b": 20, "along c": 26, "normal to the bc plane": "over 50"}, "electron_density_of_states_mass_mₑ": 21, "effective_density_of_conduction_states_at_300_K_per_cm3": 2.5e+21, "conduction_bottom_at": "zone-boundary point k = (0.5, 0, 0)", "distance_to_the_next_conduction_band_eV": 0.0, "hole_mass_mₑ": 24, "hole_masses_by_direction_mₑ": {"at 5° from a": 13, "along b": 33, "at 5° from the normal to the ab plane": "over 50"}, "hole_density_of_states_mass_mₑ": 12, "effective_density_of_valence_states_at_300_K_per_cm3": 1.1e+21, "valence_top_at": "zone-boundary point k = (0, 0, 0.5)", "distance_to_the_next_valence_band_eV": 0.0}, "ground_state": {"method": "r²SCAN+rVV10", "program": "dft", "energy_above_hull_meV_per_atom": 170, "magnetic_order": "none"}, "notes_on_the_results": {"notes": ["Electrons, whose edge lies at the zone-boundary point k = (0.5, 0, 0): 20.0 mₑ along b, 26.5 along c and 69 normal to the bc plane, with a harmonic mean of 29.4. Their density-of-states mass, with all bands and valleys, is 21.2 mₑ. At the edge's own wavevector, the next band lies 0.12 eV higher. Among the states within 0.1 eV of the edge, that vertical distance falls to zero.", "Holes, whose edge lies at the zone-boundary point k = (0, 0, 0.5): 13.3 mₑ at 5° from a, 32.7 along b and 52 at 5° from the normal to the ab plane, with a harmonic mean of 24.0. Their density-of-states mass, with all bands and valleys, is 12.2 mₑ. At the edge's own wavevector, the next band lies 0.05 eV lower. Among the states within 0.1 eV of the edge, that vertical distance falls to zero.", "The remaining notes are on the crystal's structure and ground state.", "Its volume ends 6% smaller than in the measured structure from which it began. The calculation leaves out thermal and zero-point expansion."], "on_the_method": {"known_error": "We have no test on crystals of molecules or on bands as narrow as its electrons' and holes', whose masses depend strongly on the functional, and whose real carriers often hop as small polarons."}}, "run_times": {"this_property": ["r²SCAN+rVV10 single point with band energies, 5 runs (76 atoms, 16 k-points): from 11 s (bands at 1 k-point) to 2.4 min (bands at 320 k-points) on 16 vCPUs, summing to 6.1 min.", "BoltzTraP2, band interpolation and Boltzmann transport (76 atoms, 4 bands, 201 irreducible k-points): 2 s on 4 vCPUs (AMD EPYC).", "Together these used 97 vCPU-minutes."]}}